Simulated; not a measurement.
{"material": "amorphous SiO₂/largely crystalline HfO₂ with an oxide layer of 50% Be and 50% V, at 10.9×10¹⁴ cations/cm²", "family": "thinner and thicker dipole layers between amorphous silica and largely crystalline hafnia", "design": {"dopant": "V", "codopant": "Be", "share": 50, "cations": 12}, "added_cations_1e14_per_cm2": {"Be": 5.44, "V": 5.44}, "method": "Learned potentials made this structure. NEP89 quenched the two films, and PET-MAD relaxed them, and then, with every mass set to 25 u, melted the middle of the stack at 5000 K, held it at 3200 K for 4.5 ps, cooled it to 1400 K in 9 ps and then to 100 K, and relaxed it. r²SCAN at 500 eV (PAW, Γ point, dipole correction) then relaxed it for up to 12 steps, towards 0.12 eV/Å. Atoms tagged 0 stayed where the potentials put them, and those tagged 2 moved as one body. The undoped stacks' and crystalline oxides' values were calculated beforehand in the DFT code, with the same PAW files. A threshold shift is the vacuum step of a blank, which is the same stack with a layer of HfO₂, less this stack's. The blank's layer has as many cations as this one. What HSE06 adds to the blank is taken from a blank with eight. No cell was tested for whether bonds still join the silica to the hafnia.", "check_against_measurements": "At this dose the method failed its check. With La, Al and Y, mean shifts from the blank were 0.37 V off, where predicting no shift gives 0.29, though the three came out in the measured order. From the stack with no layer, which wasn't the check's zero, they were 0.20 V off. The measured values were interpolated or scaled from other doses, and the other elements and quantities are unchecked at this one. No measured shift was compared for Be. No measured shift was compared for V.", "limits": "There is no silicon channel, gate metal or fixed charge, and the layer was put at the interface by hand. The potentials have no explicit long-range electrostatics. PET-MAD's energies favour large dipoles more than r²SCAN's do, so it probably exaggerates differences between layers. The slab's free faces can set its gap. The melt's height is fixed by an assumed volume for each oxide, which the added thickness mostly repeats.", "note": "This is one small glass. Its step scatters from glass to glass by 0.6 to 1.2 V, depending on the layer, so only the mean of many is a prediction. A state's shares are as the DFT code divides it among the atoms, and another division would give other shares.", "zero_of_the_shifts": "The blank only adds HfO₂ to HfO₂, which should shift nothing, yet its vacuum step lies 0.41 ± 0.05 V from that of the stack with no layer, for an unknown cause. So the zero of these shifts is unsure by about that much, and those from the blank were mostly more negative than the measured ones. This layer's mean shift is negative from the blank and positive from the stack with no layer, so the calculation doesn't show which way it moves a threshold.", "threshold_shift_of_all_cells_V": {"mean": -0.042, "standard_error": 0.078, "cells": 124, "mean_from_the_stack_with_no_layer": 0.357}, "r2SCAN": {"vacuum_step_hafnia_less_silica_eV": -0.882, "slab_gap_eV": 2.06, "highest_filled_state_shares": {"O": 0.95, "Si": 0.0, "Hf": 0.05, "V": 0.0, "Be": 0.0}, "lowest_empty_state_shares": {"O": 0.26, "Si": 0.02, "Hf": 0.0, "V": 0.71, "Be": 0.01}, "threshold_shift_V": -0.26, "largest_force_left_eV_per_angstrom": 0.08, "dopants": {"Be": {"effective_coordination_number": 3.47, "oxygen_bond_angstrom": 1.604, "share_of_its_oxygens_on_Si": 0.17, "share_of_its_oxygens_on_Hf": 0.61}, "V": {"effective_coordination_number": 3.95, "oxygen_bond_angstrom": 1.716, "share_of_its_oxygens_on_Si": 0.21, "share_of_its_oxygens_on_Hf": 0.46}}, "Si_O_Si_bridges": 43, "oxygens_on_one_Si": 10, "O_O_bonds": 0}, "structure_from_the_learned_potentials": {"cell_angstrom": [10.5, 10.5, 30.0], "elements": "O O O O O O Si O Si Si Si O O O O O Si Si Si O O O O O O Si Si Si O O O Si O O O O Si O O O O Si O O O O Si Si O O Si Si O O Si O O O O O Si Si Si Si O O O Si O O O Si O O Hf O O Hf O Hf O O O Hf O Hf O O O O Hf O Hf Hf Hf Hf O O O O O O Hf O O O Hf O Hf O O O O Hf O O Hf Hf O O O Hf O O Hf O Hf O O O Hf Hf O O O Hf Hf O O O O Hf O O O O V Be Be O V O V O O O O V O O V O V O O O O Be O Be O O O O O Be Be", "tags": "101110011011010001010010011000100001011110010000100011110011111001010101211122122221221112212111211211222111121122221212211221122111221221112221111111111111111111111111111111111", "positions_angstrom": [[7.765, 2.384, 10.106], [5.072, 6.774, 6.485], [4.536, 7.072, 9.846], [8.156, 4.306, 11.769], [1.527, 7.827, 11.755], [7.881, 7.636, 6.148], [1.552, 8.604, 6.49], [6.802, 8.107, 10.839], [3.178, 6.092, 9.671], [4.148, 9.952, 6.323], [9.516, 9.738, 13.193], [3.002, 5.589, 11.237], [2.979, 3.093, 6.392], [4.497, 1.221, 12.997], [3.766, 5.393, 8.215], [9.77, 1.144, 8.58], [4.413, 2.364, 6.624], [7.176, 9.654, 11.005], [8.202, 1.289, 8.983], [0.847, 5.804, 13.06], [1.189, 4.68, 7.974], [5.832, 3.13, 6.316], [5.772, 10.272, 11.464], [2.469, 7.542, 7.355], [9.342, 5.638, 5.427], [2.224, 6.482, 12.39], [4.267, 0.272, 11.689], [9.357, 4.074, 5.873], [6.7, 7.83, 8.339], [0.802, 9.751, 7.354], [1.553, 6.48, 9.505], [0.252, 5.694, 8.835], [4.373, 0.968, 5.775], [9.897, 6.681, 7.834], [2.63, 5.498, 5.892], [7.038, 5.782, 9.914], [3.447, 0.871, 8.777], [7.889, 1.957, 12.822], [0.94, 9.857, 9.982], [5.794, 3.204, 11.89], [9.033, 6.708, 11.606], [7.42, 2.819, 6.595], [1.883, 1.278, 8.593], [5.08, 4.111, 17.069], [0.444, 3.66, 5.785], [4.423, 2.023, 8.212], [1.805, 4.212, 6.517], [0.62, 0.262, 8.593], [8.314, 9.718, 12.138], [3.784, 10.035, 7.915], [9.432, 7.019, 6.294], [6.34, 7.835, 6.762], [6.003, 6.652, 13.829], [9.697, 5.022, 9.82], [6.169, 7.161, 9.718], [0.894, 3.225, 14.979], [8.34, 2.939, 5.187], [7.462, 1.465, 7.529], [3.286, 6.725, 13.565], [3.823, 0.972, 10.325], [4.956, 2.783, 13.216], [8.414, 5.466, 10.709], [4.61, 7.26, 14.369], [3.541, 6.37, 6.94], [8.438, 3.956, 7.271], [7.726, 10.367, 9.648], [2.795, 9.296, 5.617], [7.397, 2.891, 11.628], [5.598, 9.187, 6.198], [0.414, 10.093, 12.502], [0.24, 7.899, 5.751], [1.484, 9.434, 11.478], [7.8, 3.118, 22.794], [8.98, 4.757, 21.105], [10.209, 8.067, 19.626], [6.443, 4.744, 20.596], [7.8, 10.119, 22.795], [3.962, 1.364, 23.292], [0.093, 4.778, 17.298], [1.296, 6.613, 24.387], [7.844, 1.366, 24.752], [10.328, 6.615, 22.993], [10.327, 3.115, 22.995], [7.49, 3.072, 20.686], [2.591, 4.864, 24.763], [1.296, 3.113, 24.387], [1.302, 8.55, 20.715], [0.866, 3.401, 19.761], [4.253, 10.333, 19.405], [7.843, 4.866, 24.75], [6.551, 3.113, 24.381], [6.995, 9.844, 18.697], [9.214, 4.864, 23.279], [9.985, 4.826, 19.275], [2.659, 3.036, 20.663], [5.059, 8.533, 19.022], [0.15, 1.364, 24.808], [2.646, 0.969, 14.799], [8.373, 3.076, 16.01], [5.404, 1.363, 24.813], [8.359, 0.79, 16.866], [0.326, 10.219, 16.258], [1.297, 10.113, 24.388], [0.15, 4.865, 24.809], [2.55, 6.617, 22.806], [3.794, 8.428, 21.211], [7.388, 6.491, 20.641], [2.439, 3.346, 17.236], [2.615, 10.152, 20.663], [10.326, 10.113, 22.996], [4.519, 8.866, 14.365], [3.828, 1.364, 21.268], [5.074, 10.114, 23.0], [6.55, 6.612, 24.381], [2.591, 1.367, 24.764], [5.403, 8.362, 24.812], [4.279, 10.42, 15.599], [9.214, 1.364, 23.28], [0.784, 6.211, 19.914], [2.549, 3.118, 22.804], [7.801, 6.617, 22.794], [2.613, 6.796, 20.613], [9.762, 8.206, 13.787], [2.591, 8.366, 24.761], [3.963, 8.363, 23.29], [6.419, 8.295, 20.572], [10.429, 1.419, 19.57], [5.404, 4.863, 24.812], [7.843, 8.365, 24.749], [6.37, 0.31, 15.418], [7.744, 10.099, 20.584], [7.735, 1.725, 14.812], [0.149, 8.362, 24.809], [5.075, 3.113, 23.0], [5.406, 9.177, 17.014], [6.551, 10.112, 24.382], [9.214, 8.363, 23.279], [8.255, 8.877, 16.368], [6.401, 1.372, 20.397], [8.95, 1.404, 21.111], [5.075, 6.613, 22.998], [3.962, 4.863, 23.291], [2.549, 10.12, 22.805], [3.347, 4.904, 21.075], [1.334, 1.278, 20.962], [3.58, 3.511, 13.647], [5.602, 5.804, 17.0], [4.806, 1.295, 19.94], [3.926, 2.819, 17.693], [9.121, 0.155, 14.465], [9.762, 6.595, 13.178], [3.009, 9.793, 11.927], [2.16, 2.39, 13.985], [8.689, 2.998, 18.96], [0.61, 8.114, 17.81], [4.534, 1.779, 16.632], [6.995, 5.772, 16.11], [0.873, 3.38, 16.718], [3.488, 7.326, 18.948], [4.502, 6.659, 15.95], [1.369, 9.561, 17.354], [6.014, 6.601, 18.482], [7.077, 9.892, 16.934], [4.006, 2.566, 19.219], [8.787, 6.56, 19.173], [2.903, 9.399, 16.69], [1.532, 2.048, 12.573], [5.26, 2.962, 16.011], [10.48, 2.09, 17.513], [9.301, 10.188, 16.021], [9.478, 10.061, 19.437], [5.906, 2.887, 14.567], [8.674, 5.804, 14.122], [1.494, 0.088, 18.8], [8.875, 8.311, 21.181], [7.168, 6.091, 14.592], [8.817, 2.346, 17.301]]}, "structure_after_r2SCAN": {"cell_angstrom": [10.5, 10.5, 30.0], "elements": "O O O O O O Si O Si Si Si O O O O O Si Si Si O O O O O O Si Si Si O O O Si O O O O Si O O O O Si O O O O Si Si O O Si Si O O Si O O O O O Si Si Si Si O O O Si O O O Si O O Hf O O Hf O Hf O O O Hf O Hf O O O O Hf O Hf Hf Hf Hf O O O O O O Hf O O O Hf O Hf O O O O Hf O O Hf Hf O O O Hf O O Hf O Hf O O O Hf Hf O O O Hf Hf O O O O Hf O O O O V Be Be O V O V O O O O V O O V O V O O O O Be O Be O O O O O Be Be", "tags": "101110011011010001010010011000100001011110010000100011110011111001010101211122122221221112212111211211222111121122221212211221122111221221112221111111111111111111111111111111111", "positions_angstrom": [[7.741, 2.411, 10.059], [5.072, 6.774, 6.485], [4.517, 7.089, 9.829], [8.091, 4.314, 11.742], [1.514, 7.806, 11.722], [7.881, 7.636, 6.148], [1.552, 8.604, 6.49], [6.774, 8.106, 10.831], [3.169, 6.101, 9.65], [4.148, 9.952, 6.323], [9.512, 9.721, 13.16], [2.981, 5.547, 11.184], [2.979, 3.093, 6.392], [4.452, 1.205, 12.983], [3.766, 5.393, 8.215], [9.77, 1.144, 8.58], [4.413, 2.364, 6.624], [7.171, 9.647, 10.989], [8.202, 1.289, 8.983], [0.869, 5.777, 13.018], [1.189, 4.68, 7.974], [5.832, 3.13, 6.316], [5.785, 10.278, 11.48], [2.469, 7.542, 7.355], [9.342, 5.638, 5.427], [2.23, 6.464, 12.339], [4.268, 0.243, 11.681], [9.357, 4.074, 5.873], [6.7, 7.83, 8.339], [0.802, 9.751, 7.354], [1.548, 6.498, 9.479], [0.252, 5.694, 8.835], [4.373, 0.968, 5.775], [9.897, 6.681, 7.834], [2.63, 5.498, 5.892], [7.029, 5.786, 9.886], [3.447, 0.871, 8.777], [7.832, 1.936, 12.747], [0.93, 9.848, 9.971], [5.73, 3.179, 11.821], [9.055, 6.698, 11.561], [7.42, 2.819, 6.595], [1.883, 1.278, 8.593], [4.956, 4.103, 16.957], [0.444, 3.66, 5.785], [4.423, 2.023, 8.212], [1.805, 4.212, 6.517], [0.62, 0.262, 8.593], [8.345, 9.682, 12.074], [3.784, 10.035, 7.915], [9.432, 7.019, 6.294], [6.34, 7.835, 6.762], [6.055, 6.715, 13.714], [9.688, 5.0, 9.799], [6.153, 7.16, 9.711], [0.774, 3.229, 14.861], [8.34, 2.939, 5.187], [7.462, 1.465, 7.529], [3.332, 6.724, 13.459], [3.837, 0.956, 10.318], [4.887, 2.783, 13.155], [8.404, 5.459, 10.68], [4.648, 7.299, 14.243], [3.541, 6.37, 6.94], [8.438, 3.956, 7.271], [7.71, 10.372, 9.636], [2.795, 9.296, 5.617], [7.342, 2.895, 11.58], [5.598, 9.187, 6.198], [0.426, 10.079, 12.499], [0.24, 7.899, 5.751], [1.478, 9.415, 11.46], [7.678, 3.006, 22.672], [8.866, 4.656, 20.991], [10.122, 7.961, 19.506], [6.355, 4.658, 20.429], [7.677, 10.007, 22.672], [3.839, 1.252, 23.169], [0.005, 4.722, 17.206], [1.174, 6.501, 24.264], [7.721, 1.254, 24.629], [10.206, 6.503, 22.87], [10.205, 3.003, 22.872], [7.376, 2.974, 20.565], [2.468, 4.752, 24.64], [1.174, 3.001, 24.264], [1.212, 8.437, 20.595], [0.759, 3.301, 19.667], [4.137, 10.239, 19.284], [7.721, 4.753, 24.627], [6.428, 3.0, 24.258], [6.894, 9.726, 18.589], [9.091, 4.752, 23.156], [9.886, 4.728, 19.179], [2.55, 2.935, 20.543], [4.946, 8.434, 18.935], [0.028, 1.252, 24.685], [2.51, 0.98, 14.668], [8.285, 3.03, 15.943], [5.282, 1.251, 24.69], [8.245, 0.724, 16.804], [0.182, 10.133, 16.18], [1.174, 10.0, 24.265], [0.027, 4.753, 24.686], [2.428, 6.505, 22.683], [3.701, 8.321, 21.068], [7.314, 6.397, 20.537], [2.335, 3.289, 17.138], [2.505, 10.046, 20.544], [10.204, 10.001, 22.873], [4.519, 8.901, 14.216], [3.716, 1.257, 21.143], [4.952, 10.001, 22.877], [6.428, 6.5, 24.258], [2.469, 1.255, 24.641], [5.281, 8.25, 24.69], [4.16, 10.42, 15.47], [9.091, 1.252, 23.157], [0.689, 6.104, 19.807], [2.426, 3.006, 22.681], [7.679, 6.505, 22.671], [2.516, 6.679, 20.482], [9.756, 8.187, 13.749], [2.469, 8.254, 24.638], [3.84, 8.251, 23.167], [6.323, 8.189, 20.461], [10.323, 1.315, 19.454], [5.281, 4.751, 24.689], [7.72, 8.253, 24.626], [6.264, 0.306, 15.337], [7.651, 9.998, 20.47], [7.646, 1.697, 14.741], [0.027, 8.25, 24.686], [4.952, 3.001, 22.877], [5.256, 9.188, 16.905], [6.428, 10.0, 24.259], [9.092, 8.251, 23.156], [8.097, 8.833, 16.221], [6.29, 1.277, 20.273], [8.84, 1.302, 20.986], [4.953, 6.5, 22.875], [3.839, 4.751, 23.168], [2.426, 10.008, 22.682], [3.238, 4.792, 20.957], [1.22, 1.165, 20.835], [3.498, 3.504, 13.55], [5.546, 5.767, 16.856], [4.694, 1.202, 19.824], [3.81, 2.771, 17.586], [9.041, 0.136, 14.399], [9.787, 6.582, 13.132], [3.01, 9.76, 11.885], [2.044, 2.413, 13.872], [8.595, 2.898, 18.846], [0.559, 7.997, 17.695], [4.423, 1.762, 16.504], [6.942, 5.684, 15.968], [0.768, 3.33, 16.614], [3.406, 7.192, 18.81], [4.507, 6.684, 15.806], [1.269, 9.46, 17.222], [5.963, 6.591, 18.301], [6.934, 9.845, 16.835], [3.909, 2.477, 19.099], [8.703, 6.462, 19.056], [2.773, 9.337, 16.472], [1.431, 2.076, 12.45], [5.156, 2.957, 15.913], [10.394, 2.021, 17.389], [9.16, 10.144, 15.954], [9.371, 9.953, 19.321], [5.839, 2.9, 14.493], [8.687, 5.772, 14.041], [1.393, -0.022, 18.667], [8.781, 8.196, 21.056], [7.177, 6.09, 14.491], [8.722, 2.282, 17.224]]}, "run_times": ["melt and quench of 2 cells with the learned potential PET-MAD, 64 runs (177 atoms): 2,160 to 5,797 s each on 4 vCPUs (AMD EPYC, Intel Xeon).", "r²SCAN relaxation, 128 runs (177 atoms): 133 to 955 s each on 16 vCPUs (AMD EPYC, Intel Xeon).", "HSE06 single point, 4 runs (177 atoms): 702 to 1,275 s each on 16 vCPUs (AMD EPYC, Intel Xeon)."]}